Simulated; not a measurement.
{"formula": "RbZrVF7", "space_group": "Cmcm", "property": "magnetocrystalline anisotropy and orbital moments", "method": {"name": "r²SCAN with spin–orbit coupling, in the projected form, by second variation", "program": "dft", "known_error": "Our tests hardly cover such a crystal, and so don't give its error. r²SCAN has no unique form for spins that can tilt. On 60 random magnets with small cells, in the DFT code but with older PAW data and coarser k-meshes, the spin–orbit part in its multicollinear form, which we trust less, differed from the projected form's by a median of 21%, and had the other sign for 6. In the projected form, second variation came within 10% of self-consistent runs for 56 of the 58 of those that had both."}, "notes": ["These values belong to the calculated collinear order, which may well not be the real one, and another order would have others.", "Spin–orbit coupling is added to the collinear state by second variation. In r²SCAN the spin moments within atomic spheres are V ±2.25 μB. This calculation leaves out the U, so its moments and gap differ from the ground state's. Without spin–orbit coupling, and on a rough k-mesh, the gap is about 1.9 eV.", "The anisotropy is for 0 K, and includes the dipolar energy. We haven't tested the orbital moments against measurements.", "The remaining notes are on the crystal's structure and ground state.", "In our tests on five chlorides and bromides, the gap in r²SCAN with a U was up to 1.5 eV too narrow. We have tested no fluoride, whose gap may be several eV too narrow.", "r²SCAN+U can choose the wrong magnetic order, or give one to a crystal that really has none."], "caution": "Some of these results are doubtful; see the notes after them.", "values": {"anisotropy_constant_MJ_per_m3": 0.021, "anisotropy_energy_meV_per_magnetic_atom": 0.02, "easy_axis": "a", "hard_axis": "b", "direction_is_clear_of_the_known_error": false, "orbital_moments_μB": {"spins along a": {"V": -0.031}, "spins along c": {"V": -0.033}}}, "structure": {"cell": {"a": 6.589, "b": 11.235, "c": 8.202}, "sites": [["Rb", "4a", 0, 0, 0], ["Zr", "4c", 0, 0.3153, 0.25], ["V", "4c", 0, 0.6819, 0.25], ["F", "4c", 0, 0.499, 0.25], ["F", "8f", 0, 0.3103, 0.4975], ["F", "8g", 0.184, 0.1611, 0.25], ["F", "8g", 0.1982, 0.8642, 0.25]], "relaxed_in": "r²SCAN+U (U = 1 eV on V)", "starting_structure": "a calculated one from the Open Quantum Materials Database"}, "ground_state": {"method": "r²SCAN+U", "program": "dft", "energy_above_hull_meV_per_atom": 23, "magnetic_order": "antiferromagnetic"}, "notes_on_the_results": {"notes": ["In the calculated order, spins are opposed in all of the V–V pairs at 5.48 Å and in all at 5.79 Å. The real crystal's pattern can be another.", "These values may be far off, even in sign, since it is an insulator whose V has 3 of one spin's d orbitals, and none of the other's, over 80% full, but doesn't lie in an octahedron of anions.", "The easiest direction comes out as a. Spins along c cost 0.0201 meV per magnetic atom more, and along b, the hardest, 0.0233. The barrier between the first two is K = 0.0212 MJ/m³. K is less than semilocal functionals usually miss by in an insulator, so which direction is easier isn't settled.", "In meV per magnetic atom, the energy along c less that along a is made of +0.0110 from spin–orbit coupling in second variation and +0.0091 from the dipolar fields between the atoms (without a sample's shape). Half the change in each element's spin–orbit energy is Rb +0.0002, Zr +0.0114, V −0.0022, F +0.0017. That splits what two elements cause together equally between them, and would add up to the first part if second order were exact.", "Orbital moments are means over a site's atoms, projected on orthogonalised (Löwdin) atomic orbitals, in second variation, and positive where parallel to the atom's spin.", "The dipolar part is summed over the spin density of the run without spin–orbit coupling. It leaves out each atom's field on itself, taking an atom to be all the points that lie nearest to it. With touching spheres as the atoms, it would be +0.0087 meV per magnetic atom, in place of +0.0091.", "In its projected form, r²SCAN sees the spin density only along the direction that is being tested, so a tilt of the spins away from that direction has no exchange field.", "The finest k-mesh has 288 points, with a smearing of 0.05 eV. The directions are compared by their free energies at that smearing. The PAW data and the cutoff, of 627 eV, are the defaults of the DFT code.", "The remaining notes are on the crystal's structure and ground state.", "Another structure of this formula, one built by analogy with a form of KZrVF₇, in space group Pnna, lies 20 meV per atom below the crystal."]}, "run_times": {"this_property": ["r²SCAN single point (20 atoms, 36 k-points, spin-polarised): 31 s on 4 vCPUs (Intel Xeon).", "NumPy and SciPy, dipolar sum over the spin density: 17 s on 4 vCPUs (Intel Xeon).", "r²SCAN single point with force-theorem magnetic anisotropy, continued from the converged state, 2 runs (20 atoms, 36 k-points, spin-polarised): 89 s and 4.0 min (288-point k-mesh for the non-self-consistent bands) on 4 vCPUs (Intel Xeon).", "Together these used 25 vCPU-minutes."]}}